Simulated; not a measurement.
{"material": "amorphous Ge₀.₈Al₀.₂O₁.₉ on 4H-SiC", "family": "amorphous insulators on GaN and silicon carbide", "design": {"channel": "4H-SiC", "host": "Ge", "guest": "Al", "share": 0.2, "nitrogen": 0}, "what": "one periodic stack of amorphous Ge₀.₈Al₀.₂O₁.₉ and 4H-SiC(0001), with two interfaces", "formula": "Al8C120Ge32H24O88Si120", "method": "Quenched from the melt with the learned potential PET-MAD, and partly relaxed in r²SCAN with the channel's inner planes held. The barriers use this stack's line-up, HSE06 edges for the channel, and dielectric-dependent PBE0 edges for the vibrating glass. The channel is two mirrored halves, whose backs are capped with hydrogen and face each other across a gap.", "check_against_measurements": {"summary": "Barriers for holes were compared with 18 photoemission values from three groups, mostly of simple oxides on GaN. A change of insulator within one group's values was 0.63 eV off, against 1.03 eV for predicting no change, but among the metal oxides alone it was hardly better than predicting no change. Barriers for electrons failed the same check (1.6 eV off, no better than no change), and oxynitrides, the interface's own dipole and the other properties are unchecked.", "properties": {"barrier for holes": {"bar": "missed, with an error in a change of 0.63 eV, where 0.5 was allowed and predicting no change gives 1.03", "least_change_taken_as_resolved": "0.65 eV"}}, "failed": {"barrier for electrons": "an error in a change of 1.63 eV, against a bar of 0.50 and 1.60 for predicting no change"}}, "known_limit": "Against 12 measured cases on GaN and SiC, ten of this method's conduction edges were within about 0.8 eV, as often high as low. MgO's was about 3 eV too low, and that of an oxide of Al and Ti 1.5 eV too high. So a change in the barrier for electrons between insulators was no better than predicting none.", "caveats": ["By our own rule, a cell is partly crystallised if its cations' strongest Bragg peak is over half a perfect crystal's. Glassy ones have 0.15 to 0.4 of it, and some lie between.", "The hybrid's gaps of these glasses can miss those of real films by about 2 eV either way. Silica's is 9.9 eV against a measured 8.9 (Afanas'ev and Stesmans, 2000), and MgO's barriers on GaN are 2.3 eV for holes and 0.1 for electrons, against a measured 1.2 and 2.8 (Supardan and colleagues, 2019)."], "quench_ps": 13.8, "partly_crystallised": false, "strongest_bragg_peak_of_the_cations": 0.233, "barriers_ev": {"electrons": 0.041, "holes": 3.378}, "r2scan_gap_at_one_k_point_ev": 2.174, "largest_force_left_ev_angstrom": 0.098, "structure_from_learned_potential": {"lattice_angstrom": [[9.228, 5.328, 0.0], [-9.228, 5.328, 0.0], [0.0, 0.0, 48.037]], "sites_fractional": [["Si", 0.0007, 0.5046, 0.5712], ["Si", 0.1672, 0.8403, 0.5718], ["Si", 0.0006, 0.0022, 0.5711], ["Si", 0.162, 0.331, 0.5714], ["Si", 0.3334, 0.6695, 0.5701], ["Si", 0.3345, 0.171, 0.57], ["Si", 0.4981, 0.5021, 0.5685], ["Si", 0.6649, 0.8342, 0.5702], ["Si", 0.502, 0.0033, 0.5708], ["Si", 0.662, 0.3374, 0.5716], ["Si", 0.8319, 0.6687, 0.5702], ["Si", 0.8329, 0.1688, 0.5698], ["C", 0.1672, 0.6716, 0.5584], ["C", 0.3353, 0.0037, 0.5577], ["C", 0.1662, 0.1683, 0.5574], ["C", 0.3286, 0.4992, 0.5575], ["C", 0.5, 0.8359, 0.5571], ["C", 0.499, 0.3365, 0.5566], ["C", 0.6656, 0.6689, 0.5567], ["C", 0.8325, 0.0007, 0.5579], ["C", 0.667, 0.1715, 0.558], ["C", 0.8321, 0.5008, 0.5582], ["C", 0.9993, 0.8356, 0.5575], ["C", 0.9997, 0.3365, 0.5577], ["Si", 0.1667, 0.6677, 0.5186], ["Si", 0.3335, 0.0003, 0.5184], ["Si", 0.1666, 0.167, 0.5182], ["Si", 0.3318, 0.4993, 0.5181], ["Si", 0.4999, 0.8339, 0.518], ["Si", 0.4999, 0.3336, 0.5178], ["Si", 0.6667, 0.6673, 0.5178], ["Si", 0.8331, 0.9996, 0.5183], ["Si", 0.6666, 0.1677, 0.5184], ["Si", 0.833, 0.4997, 0.5185], ["Si", 0.0, 0.8339, 0.5184], ["Si", 0.0001, 0.3341, 0.5183], ["C", 0.1667, 0.5, 0.5051], ["C", 0.3333, 0.8333, 0.5051], ["C", 0.1667, 1.0, 0.5051], ["C", 0.3333, 0.3333, 0.5051], ["C", 0.5, 0.6667, 0.5051], ["C", 0.5, 0.1667, 0.5051], ["C", 0.6667, 0.5, 0.5051], ["C", 0.8333, 0.8333, 0.5051], ["C", 0.6667, 1.0, 0.5051], ["C", 0.8333, 0.3333, 0.5051], ["C", 0.0, 0.6667, 0.5051], ["C", 0.0, 0.1667, 0.5051], ["Si", 0.1667, 0.5, 0.4657], ["Si", 0.3333, 0.8333, 0.4657], ["Si", 0.1667, 1.0, 0.4657], ["Si", 0.3333, 0.3333, 0.4657], ["Si", 0.5, 0.6667, 0.4657], ["Si", 0.5, 0.1667, 0.4657], ["Si", 0.6667, 0.5, 0.4657], ["Si", 0.8333, 0.8333, 0.4657], ["Si", 0.6667, 1.0, 0.4657], ["Si", 0.8333, 0.3333, 0.4657], ["Si", 0.0, 0.6667, 0.4657], ["Si", 0.0, 0.1667, 0.4657], ["C", 0.1667, 0.6667, 0.4525], ["C", 0.3333, 0.0, 0.4525], ["C", 0.1667, 0.1667, 0.4525], ["C", 0.3333, 0.5, 0.4525], ["C", 0.5, 0.8333, 0.4525], ["C", 0.5, 0.3333, 0.4525], ["C", 0.6667, 0.6667, 0.4525], ["C", 0.8333, 0.0, 0.4525], ["C", 0.6667, 0.1667, 0.4525], ["C", 0.8333, 0.5, 0.4525], ["C", 0.0, 0.8333, 0.4525], ["C", 0.0, 0.3333, 0.4525], ["Si", 0.1667, 0.6667, 0.4132], ["Si", 0.3333, 0.0, 0.4132], ["Si", 0.1667, 0.1667, 0.4132], ["Si", 0.3333, 0.5, 0.4132], ["Si", 0.5, 0.8333, 0.4132], ["Si", 0.5, 0.3333, 0.4132], ["Si", 0.6667, 0.6667, 0.4132], ["Si", 0.8333, 0.0, 0.4132], ["Si", 0.6667, 0.1667, 0.4132], ["Si", 0.8333, 0.5, 0.4132], ["Si", 0.0, 0.8333, 0.4132], ["Si", 0.0, 0.3333, 0.4132], ["C", 1.0, 0.5, 0.4002], ["C", 0.1667, 0.8333, 0.4002], ["C", 0.0, 0.0, 0.4002], ["C", 0.1667, 0.3333, 0.4002], ["C", 0.3333, 0.6667, 0.4002], ["C", 0.3333, 0.1667, 0.4002], ["C", 0.5, 0.5, 0.4002], ["C", 0.6667, 0.8333, 0.4002], ["C", 0.5, 1.0, 0.4002], ["C", 0.6667, 0.3333, 0.4002], ["C", 0.8333, 0.6667, 0.4002], ["C", 0.8333, 0.1667, 0.4002], ["Si", 1.0, 0.5, 0.3608], ["Si", 0.1667, 0.8333, 0.3608], ["Si", 0.0, 0.0, 0.3608], ["Si", 0.1667, 0.3333, 0.3608], ["Si", 0.3333, 0.6667, 0.3608], ["Si", 0.3333, 0.1667, 0.3608], ["Si", 0.5, 0.5, 0.3608], ["Si", 0.6667, 0.8333, 0.3608], ["Si", 0.5, 1.0, 0.3608], ["Si", 0.6667, 0.3333, 0.3608], ["Si", 0.8333, 0.6667, 0.3608], ["Si", 0.8333, 0.1667, 0.3608], ["C", 0.1667, 0.6667, 0.3477], ["C", 0.3333, 0.0, 0.3477], ["C", 0.1667, 0.1667, 0.3477], ["C", 0.3333, 0.5, 0.3477], ["C", 0.5, 0.8333, 0.3477], ["C", 0.5, 0.3333, 0.3477], ["C", 0.6667, 0.6667, 0.3477], ["C", 0.8333, 0.0, 0.3477], ["C", 0.6667, 0.1667, 0.3477], ["C", 0.8333, 0.5, 0.3477], ["C", 0.0, 0.8333, 0.3477], ["C", 0.0, 0.3333, 0.3477], ["H", 0.1667, 0.6667, 0.3254], ["H", 0.3333, 0.0, 0.3254], ["H", 0.1667, 0.1667, 0.3254], ["H", 0.3333, 0.5, 0.3254], ["H", 0.5, 0.8333, 0.3254], ["H", 0.5, 0.3333, 0.3254], ["H", 0.6667, 0.6667, 0.3254], ["H", 0.8333, 0.0, 0.3254], ["H", 0.6667, 0.1667, 0.3254], ["H", 0.8333, 0.5, 0.3254], ["H", 0.0, 0.8333, 0.3254], ["H", 0.0, 0.3333, 0.3254], ["Si", 0.9976, 0.5041, 0.9988], ["Si", 0.1698, 0.8354, 0.0004], ["Si", 0.0029, 0.0047, 0.001], ["Si", 0.1695, 0.3384, 0.9989], ["Si", 0.3368, 0.6718, 0.9999], ["Si", 0.3447, 0.1776, 0.9978], ["Si", 0.5049, 0.5062, 0.0009], ["Si", 0.6702, 0.8403, 0.9998], ["Si", 0.5095, 0.0082, 0.9978], ["Si", 0.6733, 0.3347, 0.0016], ["Si", 0.8379, 0.6749, 0.0002], ["Si", 0.8383, 0.1698, 0.0002], ["C", 0.1672, 0.6676, 0.0128], ["C", 0.3388, 0.006, 0.0109], ["C", 0.1733, 0.1724, 0.0117], ["C", 0.3359, 0.5038, 0.0129], ["C", 0.5026, 0.839, 0.0126], ["C", 0.5065, 0.3389, 0.0133], ["C", 0.671, 0.673, 0.013], ["C", 0.837, 0.0038, 0.0139], ["C", 0.6712, 0.1692, 0.014], ["C", 0.8352, 0.5063, 0.0131], ["C", 0.004, 0.8377, 0.0135], ["C", 0.0038, 0.3396, 0.0123], ["Si", 0.1665, 0.6663, 0.0521], ["Si", 0.3348, 0.0015, 0.0514], ["Si", 0.1683, 0.1679, 0.0518], ["Si", 0.3333, 0.5005, 0.0522], ["Si", 0.5005, 0.8348, 0.0519], ["Si", 0.5007, 0.3338, 0.0524], ["Si", 0.6675, 0.6679, 0.0524], ["Si", 0.8336, 0.0006, 0.0526], ["Si", 0.6671, 0.1664, 0.0526], ["Si", 0.8337, 0.5012, 0.0525], ["Si", 0.0005, 0.8339, 0.0526], ["Si", 0.0009, 0.3347, 0.0519], ["C", 0.1667, 0.5, 0.0654], ["C", 0.3333, 0.8333, 0.0654], ["C", 0.1667, 1.0, 0.0654], ["C", 0.3333, 0.3333, 0.0654], ["C", 0.5, 0.6667, 0.0654], ["C", 0.5, 0.1667, 0.0654], ["C", 0.6667, 0.5, 0.0654], ["C", 0.8333, 0.8333, 0.0654], ["C", 0.6667, 1.0, 0.0654], ["C", 0.8333, 0.3333, 0.0654], ["C", 0.0, 0.6667, 0.0654], ["C", 0.0, 0.1667, 0.0654], ["Si", 0.1667, 0.5, 0.1048], ["Si", 0.3333, 0.8333, 0.1048], ["Si", 0.1667, 1.0, 0.1048], ["Si", 0.3333, 0.3333, 0.1048], ["Si", 0.5, 0.6667, 0.1048], ["Si", 0.5, 0.1667, 0.1048], ["Si", 0.6667, 0.5, 0.1048], ["Si", 0.8333, 0.8333, 0.1048], ["Si", 0.6667, 1.0, 0.1048], ["Si", 0.8333, 0.3333, 0.1048], ["Si", 0.0, 0.6667, 0.1048], ["Si", 0.0, 0.1667, 0.1048], ["C", 0.1667, 0.6667, 0.118], ["C", 0.3333, 0.0, 0.118], ["C", 0.1667, 0.1667, 0.118], ["C", 0.3333, 0.5, 0.118], ["C", 0.5, 0.8333, 0.118], ["C", 0.5, 0.3333, 0.118], ["C", 0.6667, 0.6667, 0.118], ["C", 0.8333, 0.0, 0.118], ["C", 0.6667, 0.1667, 0.118], ["C", 0.8333, 0.5, 0.118], ["C", 0.0, 0.8333, 0.118], ["C", 0.0, 0.3333, 0.118], ["Si", 0.1667, 0.6667, 0.1573], ["Si", 0.3333, 0.0, 0.1573], ["Si", 0.1667, 0.1667, 0.1573], ["Si", 0.3333, 0.5, 0.1573], ["Si", 0.5, 0.8333, 0.1573], ["Si", 0.5, 0.3333, 0.1573], ["Si", 0.6667, 0.6667, 0.1573], ["Si", 0.8333, 0.0, 0.1573], ["Si", 0.6667, 0.1667, 0.1573], ["Si", 0.8333, 0.5, 0.1573], ["Si", 0.0, 0.8333, 0.1573], ["Si", 0.0, 0.3333, 0.1573], ["C", 1.0, 0.5, 0.1702], ["C", 0.1667, 0.8333, 0.1702], ["C", 0.0, 0.0, 0.1702], ["C", 0.1667, 0.3333, 0.1702], ["C", 0.3333, 0.6667, 0.1702], ["C", 0.3333, 0.1667, 0.1702], ["C", 0.5, 0.5, 0.1702], ["C", 0.6667, 0.8333, 0.1702], ["C", 0.5, 1.0, 0.1702], ["C", 0.6667, 0.3333, 0.1702], ["C", 0.8333, 0.6667, 0.1702], ["C", 0.8333, 0.1667, 0.1702], ["Si", 1.0, 0.5, 0.2097], ["Si", 0.1667, 0.8333, 0.2097], ["Si", 0.0, 0.0, 0.2097], ["Si", 0.1667, 0.3333, 0.2097], ["Si", 0.3333, 0.6667, 0.2097], ["Si", 0.3333, 0.1667, 0.2097], ["Si", 0.5, 0.5, 0.2097], ["Si", 0.6667, 0.8333, 0.2097], ["Si", 0.5, 1.0, 0.2097], ["Si", 0.6667, 0.3333, 0.2097], ["Si", 0.8333, 0.6667, 0.2097], ["Si", 0.8333, 0.1667, 0.2097], ["C", 0.1667, 0.6667, 0.2228], ["C", 0.3333, 0.0, 0.2228], ["C", 0.1667, 0.1667, 0.2228], ["C", 0.3333, 0.5, 0.2228], ["C", 0.5, 0.8333, 0.2228], ["C", 0.5, 0.3333, 0.2228], ["C", 0.6667, 0.6667, 0.2228], ["C", 0.8333, 0.0, 0.2228], ["C", 0.6667, 0.1667, 0.2228], ["C", 0.8333, 0.5, 0.2228], ["C", 0.0, 0.8333, 0.2228], ["C", 0.0, 0.3333, 0.2228], ["H", 0.1667, 0.6667, 0.2451], ["H", 0.3333, 0.0, 0.2451], ["H", 0.1667, 0.1667, 0.2451], ["H", 0.3333, 0.5, 0.2451], ["H", 0.5, 0.8333, 0.2451], ["H", 0.5, 0.3333, 0.2451], ["H", 0.6667, 0.6667, 0.2451], ["H", 0.8333, 0.0, 0.2451], ["H", 0.6667, 0.1667, 0.2451], ["H", 0.8333, 0.5, 0.2451], ["H", 0.0, 0.8333, 0.2451], ["H", 0.0, 0.3333, 0.2451], ["Ge", 0.9836, 0.2141, 0.6259], ["O", 0.3579, 0.6069, 0.7992], ["Ge", 0.9944, 0.5023, 0.6412], ["O", 0.3352, 0.6744, 0.9663], ["O", 0.8059, 0.3175, 0.9225], ["O", 0.8238, 0.6661, 0.6035], ["O", 0.3842, 0.7281, 0.7016], ["O", 0.4936, 0.9279, 0.7984], ["O", 0.4211, 0.6245, 0.6529], ["Ge", 0.5965, 0.3626, 0.8189], ["O", 0.9812, 0.3381, 0.6499], ["O", 0.0821, 0.9998, 0.7792], ["O", 0.6877, 0.5345, 0.7503], ["Al", 0.66, 0.8514, 0.9309], ["O", 0.3951, 0.8808, 0.6541], ["O", 0.8034, 0.8367, 0.9185], ["Ge", 0.14, 0.7967, 0.9314], ["Ge", 0.4835, 0.2824, 0.6278], ["Ge", 0.8287, 0.6668, 0.6398], ["O", 0.3774, 0.208, 0.9638], ["O", 0.8825, 0.1937, 0.7072], ["Ge", 0.4971, 0.1492, 0.8563], ["O", 0.4944, 0.5467, 0.7057], ["O", 0.7236, 0.8874, 0.8668], ["O", 0.3998, 0.4708, 0.7533], ["O", 0.35, 0.6693, 0.6042], ["Ge", 0.55, 0.8985, 0.7216], ["O", 0.5062, 0.5105, 0.967], ["O", 0.6154, 0.3407, 0.8558], ["Ge", 0.9227, 0.858, 0.9437], ["O", 0.6499, 0.45, 0.9267], ["O", 0.8236, 0.6713, 0.8674], ["O", 0.7587, 0.4225, 0.8007], ["O", 0.1074, 0.8576, 0.7329], ["Ge", 0.324, 0.7107, 0.6668], ["O", 0.2065, 0.0802, 0.652], ["O", 0.651, 0.8195, 0.6049], ["Ge", 0.1101, 0.1066, 0.6771], ["O", 0.4462, 0.3758, 0.6522], ["O", 0.2949, 0.8114, 0.9181], ["Al", 0.1035, 0.947, 0.627], ["O", 0.1444, 0.3172, 0.606], ["O", 0.232, 0.9272, 0.8199], ["O", 0.1086, 0.1608, 0.7415], ["Ge", 0.3646, 0.5772, 0.7265], ["Ge", 0.8909, 0.8855, 0.7882], ["O", 0.6757, 0.8446, 0.9665], ["O", 0.1716, 0.2761, 0.6907], ["O", 0.536, 0.0291, 0.9642], ["O", 0.9627, 0.6301, 0.9191], ["O", 0.6406, 0.3417, 0.6054], ["Ge", 0.5012, 0.6615, 0.6183], ["Ge", 0.8008, 0.0595, 0.6798], ["Al", 0.3783, 0.0048, 0.7964], ["Ge", 0.4779, 0.3726, 0.9436], ["O", 0.9386, 0.7187, 0.7839], ["Ge", 0.3426, 0.6852, 0.9302], ["O", 0.0256, 0.9701, 0.8537], ["O", 0.4936, 0.1635, 0.8186], ["O", 0.9963, 0.0009, 0.9671], ["Al", 0.6986, 0.1503, 0.9458], ["O", 0.4736, 0.2796, 0.7189], ["O", 0.4956, 0.5084, 0.603], ["Al", 0.0808, 0.2902, 0.7208], ["O", 0.5105, 0.1732, 0.651], ["O", 0.9744, 0.2748, 0.7564], ["O", 0.8452, 0.8628, 0.7515], ["Al", 0.5268, 0.4461, 0.7331], ["O", 0.9472, 0.086, 0.6557], ["O", 0.1683, 0.3365, 0.965], ["O", 0.0103, 0.5144, 0.605], ["O", 0.4628, 0.7465, 0.7476], ["Al", 0.5116, 0.5347, 0.6694], ["Ge", 0.5053, 0.1581, 0.7365], ["Ge", 0.958, 0.6397, 0.8804], ["O", 0.6674, 0.656, 0.6509], ["O", 0.5154, 0.0067, 0.6044], ["Ge", 0.6992, 0.0265, 0.8793], ["O", 0.1816, 0.4795, 0.724], ["Ge", 0.0812, 0.7384, 0.7601], ["O", 0.1675, 0.8591, 0.6051], ["O", 0.1977, 0.3036, 0.7969], ["O", 0.4025, 0.1044, 0.7661], ["Ge", 0.8421, 0.8347, 0.8522], ["O", 0.6881, 0.3258, 0.9673], ["O", 0.5022, 0.7217, 0.916], ["O", 0.7068, 0.0844, 0.6531], ["O", 0.9743, 0.509, 0.9647], ["O", 0.1275, 0.7842, 0.872], ["O", 0.9772, 0.8217, 0.6501], ["O", 0.3442, 0.352, 0.9195], ["O", 0.8378, 0.1678, 0.9668], ["Ge", 0.9285, 0.3297, 0.8949], ["O", 0.4815, 0.0146, 0.7143], ["Ge", 0.8169, 0.474, 0.9433], ["O", 0.2004, 0.5214, 0.9185], ["Ge", 0.8001, 0.1818, 0.7433], ["O", 0.8453, 0.5176, 0.6513], ["O", 0.0108, 0.0137, 0.605], ["Ge", 0.1762, 0.944, 0.8523], ["O", 0.6854, 0.0226, 0.9172], ["O", 0.8915, 0.0559, 0.7948], ["O", 0.9671, 0.4823, 0.8748], ["O", 0.1611, 0.8234, 0.9668], ["O", 0.8505, 0.6858, 0.9648], ["Al", 0.3643, 0.4519, 0.7905], ["Ge", 0.1881, 0.358, 0.9291], ["O", 0.9865, 0.9768, 0.7006], ["Ge", 0.3986, 0.7629, 0.7831], ["O", 0.6698, 0.8985, 0.6954], ["Ge", 0.5367, 0.0358, 0.6401], ["O", 0.9702, 0.5504, 0.7528], ["O", 0.3404, 0.181, 0.6041], ["O", 0.5402, 0.0199, 0.8676], ["O", 0.6987, 0.2681, 0.7443], ["O", 0.2522, 0.7938, 0.7735], ["O", 0.6794, 0.0004, 0.7482], ["O", 0.8365, 0.1642, 0.6038], ["O", 0.032, 0.2558, 0.9087], ["O", 0.1413, 0.624, 0.6618], ["Ge", 0.0593, 0.1707, 0.7787], ["O", 0.0779, 0.9114, 0.9221], ["Ge", 0.0218, 0.9625, 0.7368], ["Ge", 0.8157, 0.5321, 0.7709], ["O", 0.3239, 0.0914, 0.8695], ["O", 0.8339, 0.1986, 0.8697], ["O", 0.7881, 0.7862, 0.8174], ["O", 0.5034, 0.4425, 0.8075]]}, "structure_after_r2scan": {"lattice_angstrom": [[9.228, 5.328, 0.0], [-9.228, 5.328, 0.0], [0.0, 0.0, 48.037]], "sites_fractional": [["Si", 0.0005, 0.4996, 0.5711], ["Si", 0.1672, 0.8374, 0.5711], ["Si", 0.9996, 0.0003, 0.5708], ["Si", 0.1623, 0.3281, 0.5709], ["Si", 0.3306, 0.6658, 0.5697], ["Si", 0.3335, 0.1672, 0.5697], ["Si", 0.4979, 0.4988, 0.5683], ["Si", 0.664, 0.8304, 0.5703], ["Si", 0.5006, 0.999, 0.5708], ["Si", 0.6607, 0.3331, 0.5717], ["Si", 0.8311, 0.664, 0.5713], ["Si", 0.8323, 0.1651, 0.57], ["C", 0.1655, 0.6683, 0.5581], ["C", 0.3352, 0.0009, 0.5575], ["C", 0.1655, 0.1646, 0.5572], ["C", 0.3287, 0.497, 0.5573], ["C", 0.499, 0.8324, 0.5572], ["C", 0.4983, 0.3333, 0.5567], ["C", 0.6663, 0.6659, 0.557], ["C", 0.8316, 0.9974, 0.5579], ["C", 0.6661, 0.1678, 0.5584], ["C", 0.8316, 0.4975, 0.5587], ["C", 0.9975, 0.8326, 0.5581], ["C", 0.9988, 0.3327, 0.5575], ["Si", 0.1665, 0.6672, 0.5184], ["Si", 0.3338, 1.0, 0.5182], ["Si", 0.1664, 0.1662, 0.518], ["Si", 0.3317, 0.4988, 0.518], ["Si", 0.4998, 0.8333, 0.518], ["Si", 0.4999, 0.3333, 0.5177], ["Si", 0.6671, 0.6669, 0.5179], ["Si", 0.8329, 0.9989, 0.5182], ["Si", 0.6666, 0.1673, 0.5185], ["Si", 0.8328, 0.4991, 0.5187], ["Si", 0.9994, 0.8333, 0.5185], ["Si", 0.9998, 0.3334, 0.5182], ["C", 0.1667, 0.5, 0.5051], ["C", 0.3333, 0.8333, 0.5051], ["C", 0.1667, 1.0, 0.5051], ["C", 0.3333, 0.3333, 0.5051], ["C", 0.5, 0.6667, 0.5051], ["C", 0.5, 0.1667, 0.5051], ["C", 0.6667, 0.5, 0.5051], ["C", 0.8333, 0.8333, 0.5051], ["C", 0.6667, 1.0, 0.5051], ["C", 0.8333, 0.3333, 0.5051], ["C", 0.0, 0.6667, 0.5051], ["C", 0.0, 0.1667, 0.5051], ["Si", 0.1667, 0.5, 0.4657], ["Si", 0.3333, 0.8333, 0.4657], ["Si", 0.1667, 1.0, 0.4657], ["Si", 0.3333, 0.3333, 0.4657], ["Si", 0.5, 0.6667, 0.4657], ["Si", 0.5, 0.1667, 0.4657], ["Si", 0.6667, 0.5, 0.4657], ["Si", 0.8333, 0.8333, 0.4657], ["Si", 0.6667, 1.0, 0.4657], ["Si", 0.8333, 0.3333, 0.4657], ["Si", 0.0, 0.6667, 0.4657], ["Si", 0.0, 0.1667, 0.4657], ["C", 0.1667, 0.6667, 0.4525], ["C", 0.3333, 0.0, 0.4525], ["C", 0.1667, 0.1667, 0.4525], ["C", 0.3333, 0.5, 0.4525], ["C", 0.5, 0.8333, 0.4525], ["C", 0.5, 0.3333, 0.4525], ["C", 0.6667, 0.6667, 0.4525], ["C", 0.8333, 0.0, 0.4525], ["C", 0.6667, 0.1667, 0.4525], ["C", 0.8333, 0.5, 0.4525], ["C", 0.0, 0.8333, 0.4525], ["C", 0.0, 0.3333, 0.4525], ["Si", 0.1667, 0.6667, 0.4132], ["Si", 0.3333, 0.0, 0.4132], ["Si", 0.1667, 0.1667, 0.4132], ["Si", 0.3333, 0.5, 0.4132], ["Si", 0.5, 0.8333, 0.4132], ["Si", 0.5, 0.3333, 0.4132], ["Si", 0.6667, 0.6667, 0.4132], ["Si", 0.8333, 0.0, 0.4132], ["Si", 0.6667, 0.1667, 0.4132], ["Si", 0.8333, 0.5, 0.4132], ["Si", 0.0, 0.8333, 0.4132], ["Si", 0.0, 0.3333, 0.4132], ["C", 1.0, 0.5, 0.4002], ["C", 0.1667, 0.8333, 0.4002], ["C", 0.0, 0.0, 0.4002], ["C", 0.1667, 0.3333, 0.4002], ["C", 0.3333, 0.6667, 0.4002], ["C", 0.3333, 0.1667, 0.4002], ["C", 0.5, 0.5, 0.4002], ["C", 0.6667, 0.8333, 0.4002], ["C", 0.5, 1.0, 0.4002], ["C", 0.6667, 0.3333, 0.4002], ["C", 0.8333, 0.6667, 0.4002], ["C", 0.8333, 0.1667, 0.4002], ["Si", 1.0, 0.5, 0.3608], ["Si", 0.1667, 0.8333, 0.3608], ["Si", 0.0, 0.0, 0.3608], ["Si", 0.1667, 0.3333, 0.3608], ["Si", 0.3333, 0.6667, 0.3608], ["Si", 0.3333, 0.1667, 0.3608], ["Si", 0.5, 0.5, 0.3608], ["Si", 0.6667, 0.8333, 0.3608], ["Si", 0.5, 1.0, 0.3608], ["Si", 0.6667, 0.3333, 0.3608], ["Si", 0.8333, 0.6667, 0.3608], ["Si", 0.8333, 0.1667, 0.3608], ["C", 0.1667, 0.6667, 0.3477], ["C", 0.3333, 0.0, 0.3477], ["C", 0.1667, 0.1667, 0.3477], ["C", 0.3333, 0.5, 0.3477], ["C", 0.5, 0.8333, 0.3477], ["C", 0.5, 0.3333, 0.3477], ["C", 0.6667, 0.6667, 0.3477], ["C", 0.8333, 0.0, 0.3477], ["C", 0.6667, 0.1667, 0.3477], ["C", 0.8333, 0.5, 0.3477], ["C", 0.0, 0.8333, 0.3477], ["C", 0.0, 0.3333, 0.3477], ["H", 0.1667, 0.6667, 0.3254], ["H", 0.3333, 0.0, 0.3254], ["H", 0.1667, 0.1667, 0.3254], ["H", 0.3333, 0.5, 0.3254], ["H", 0.5, 0.8333, 0.3254], ["H", 0.5, 0.3333, 0.3254], ["H", 0.6667, 0.6667, 0.3254], ["H", 0.8333, 0.0, 0.3254], ["H", 0.6667, 0.1667, 0.3254], ["H", 0.8333, 0.5, 0.3254], ["H", 0.0, 0.8333, 0.3254], ["H", 0.0, 0.3333, 0.3254], ["Si", 0.9944, 0.4993, 0.9988], ["Si", 0.1669, 0.8317, 0.0005], ["Si", 0.0, 0.0004, 0.0007], ["Si", 0.1665, 0.3336, 0.9991], ["Si", 0.3333, 0.6671, 1.0], ["Si", 0.3412, 0.1729, 0.9982], ["Si", 0.5019, 0.502, 0.0008], ["Si", 0.6669, 0.835, 0.0004], ["Si", 0.5054, 0.003, 0.9983], ["Si", 0.6697, 0.3304, 0.0021], ["Si", 0.8351, 0.6707, 0.0004], ["Si", 0.8351, 0.1652, 0.0005], ["C", 0.1647, 0.6641, 0.0126], ["C", 0.3358, 0.002, 0.0111], ["C", 0.17, 0.1681, 0.0117], ["C", 0.3333, 0.5001, 0.0127], ["C", 0.4994, 0.8343, 0.0127], ["C", 0.5035, 0.3353, 0.0134], ["C", 0.6681, 0.6685, 0.0131], ["C", 0.8347, 0.9999, 0.0138], ["C", 0.6683, 0.1651, 0.0142], ["C", 0.8326, 0.5025, 0.0132], ["C", 0.0019, 0.8345, 0.0134], ["C", 0.0011, 0.3355, 0.0122], ["Si", 0.1659, 0.6655, 0.0521], ["Si", 0.3341, 0.0007, 0.0516], ["Si", 0.1675, 0.1669, 0.0518], ["Si", 0.3329, 0.4999, 0.0522], ["Si", 0.4998, 0.8339, 0.052], ["Si", 0.5003, 0.3334, 0.0525], ["Si", 0.667, 0.6669, 0.0524], ["Si", 0.8333, 0.9999, 0.0526], ["Si", 0.6666, 0.1656, 0.0527], ["Si", 0.8333, 0.5007, 0.0525], ["Si", 0.0, 0.8334, 0.0525], ["Si", 0.0004, 0.3341, 0.0519], ["C", 0.1667, 0.5, 0.0654], ["C", 0.3333, 0.8333, 0.0654], ["C", 0.1667, 1.0, 0.0654], ["C", 0.3333, 0.3333, 0.0654], ["C", 0.5, 0.6667, 0.0654], ["C", 0.5, 0.1667, 0.0654], ["C", 0.6667, 0.5, 0.0654], ["C", 0.8333, 0.8333, 0.0654], ["C", 0.6667, 1.0, 0.0654], ["C", 0.8333, 0.3333, 0.0654], ["C", 0.0, 0.6667, 0.0654], ["C", 0.0, 0.1667, 0.0654], ["Si", 0.1667, 0.5, 0.1048], ["Si", 0.3333, 0.8333, 0.1048], ["Si", 0.1667, 1.0, 0.1048], ["Si", 0.3333, 0.3333, 0.1048], ["Si", 0.5, 0.6667, 0.1048], ["Si", 0.5, 0.1667, 0.1048], ["Si", 0.6667, 0.5, 0.1048], ["Si", 0.8333, 0.8333, 0.1048], ["Si", 0.6667, 1.0, 0.1048], ["Si", 0.8333, 0.3333, 0.1048], ["Si", 0.0, 0.6667, 0.1048], ["Si", 0.0, 0.1667, 0.1048], ["C", 0.1667, 0.6667, 0.118], ["C", 0.3333, 0.0, 0.118], ["C", 0.1667, 0.1667, 0.118], ["C", 0.3333, 0.5, 0.118], ["C", 0.5, 0.8333, 0.118], ["C", 0.5, 0.3333, 0.118], ["C", 0.6667, 0.6667, 0.118], ["C", 0.8333, 0.0, 0.118], ["C", 0.6667, 0.1667, 0.118], ["C", 0.8333, 0.5, 0.118], ["C", 0.0, 0.8333, 0.118], ["C", 0.0, 0.3333, 0.118], ["Si", 0.1667, 0.6667, 0.1573], ["Si", 0.3333, 0.0, 0.1573], ["Si", 0.1667, 0.1667, 0.1573], ["Si", 0.3333, 0.5, 0.1573], ["Si", 0.5, 0.8333, 0.1573], ["Si", 0.5, 0.3333, 0.1573], ["Si", 0.6667, 0.6667, 0.1573], ["Si", 0.8333, 0.0, 0.1573], ["Si", 0.6667, 0.1667, 0.1573], ["Si", 0.8333, 0.5, 0.1573], ["Si", 0.0, 0.8333, 0.1573], ["Si", 0.0, 0.3333, 0.1573], ["C", 1.0, 0.5, 0.1702], ["C", 0.1667, 0.8333, 0.1702], ["C", 0.0, 0.0, 0.1702], ["C", 0.1667, 0.3333, 0.1702], ["C", 0.3333, 0.6667, 0.1702], ["C", 0.3333, 0.1667, 0.1702], ["C", 0.5, 0.5, 0.1702], ["C", 0.6667, 0.8333, 0.1702], ["C", 0.5, 1.0, 0.1702], ["C", 0.6667, 0.3333, 0.1702], ["C", 0.8333, 0.6667, 0.1702], ["C", 0.8333, 0.1667, 0.1702], ["Si", 1.0, 0.5, 0.2097], ["Si", 0.1667, 0.8333, 0.2097], ["Si", 0.0, 0.0, 0.2097], ["Si", 0.1667, 0.3333, 0.2097], ["Si", 0.3333, 0.6667, 0.2097], ["Si", 0.3333, 0.1667, 0.2097], ["Si", 0.5, 0.5, 0.2097], ["Si", 0.6667, 0.8333, 0.2097], ["Si", 0.5, 1.0, 0.2097], ["Si", 0.6667, 0.3333, 0.2097], ["Si", 0.8333, 0.6667, 0.2097], ["Si", 0.8333, 0.1667, 0.2097], ["C", 0.1667, 0.6667, 0.2228], ["C", 0.3333, 0.0, 0.2228], ["C", 0.1667, 0.1667, 0.2228], ["C", 0.3333, 0.5, 0.2228], ["C", 0.5, 0.8333, 0.2228], ["C", 0.5, 0.3333, 0.2228], ["C", 0.6667, 0.6667, 0.2228], ["C", 0.8333, 0.0, 0.2228], ["C", 0.6667, 0.1667, 0.2228], ["C", 0.8333, 0.5, 0.2228], ["C", 0.0, 0.8333, 0.2228], ["C", 0.0, 0.3333, 0.2228], ["H", 0.1667, 0.6667, 0.2451], ["H", 0.3333, 0.0, 0.2451], ["H", 0.1667, 0.1667, 0.2451], ["H", 0.3333, 0.5, 0.2451], ["H", 0.5, 0.8333, 0.2451], ["H", 0.5, 0.3333, 0.2451], ["H", 0.6667, 0.6667, 0.2451], ["H", 0.8333, 0.0, 0.2451], ["H", 0.6667, 0.1667, 0.2451], ["H", 0.8333, 0.5, 0.2451], ["H", 0.0, 0.8333, 0.2451], ["H", 0.0, 0.3333, 0.2451], ["Ge", 0.9875, 0.1823, 0.624], ["O", 0.3543, 0.5674, 0.8002], ["Ge", 0.0009, 0.473, 0.6403], ["O", 0.3287, 0.6665, 0.9662], ["O", 0.7919, 0.2948, 0.9229], ["O", 0.8219, 0.659, 0.6049], ["O", 0.3783, 0.6936, 0.7018], ["O", 0.4776, 0.8853, 0.798], ["O", 0.4421, 0.6248, 0.6526], ["Ge", 0.58, 0.3199, 0.8211], ["O", 0.9888, 0.3092, 0.6488], ["O", 0.0634, 0.9567, 0.7825], ["O", 0.6644, 0.4864, 0.7528], ["Al", 0.6467, 0.8293, 0.932], ["O", 0.3965, 0.8667, 0.6558], ["O", 0.7923, 0.8215, 0.9188], ["Ge", 0.1236, 0.774, 0.9324], ["Ge", 0.479, 0.2718, 0.6276], ["Ge", 0.8418, 0.647, 0.6411], ["O", 0.3721, 0.1996, 0.9641], ["O", 0.8687, 0.1613, 0.7085], ["Ge", 0.474, 0.1082, 0.8584], ["O", 0.4831, 0.5104, 0.7063], ["O", 0.7042, 0.8561, 0.866], ["O", 0.381, 0.4255, 0.7536], ["O", 0.3421, 0.6619, 0.6041], ["Ge", 0.538, 0.8584, 0.7214], ["O", 0.5025, 0.5034, 0.9667], ["O", 0.5899, 0.2999, 0.8581], ["Ge", 0.9145, 0.8476, 0.944], ["O", 0.6417, 0.4349, 0.9267], ["O", 0.7995, 0.6359, 0.8683], ["O", 0.743, 0.3813, 0.8033], ["O", 0.0948, 0.8138, 0.7354], ["Ge", 0.329, 0.6938, 0.6667], ["O", 0.1986, 0.074, 0.6517], ["O", 0.6474, 0.8123, 0.6052], ["Ge", 0.094, 0.0733, 0.6784], ["O", 0.4442, 0.3683, 0.6515], ["O", 0.2756, 0.7881, 0.9175], ["Al", 0.1054, 0.9389, 0.6268], ["O", 0.1463, 0.3101, 0.6051], ["O", 0.2195, 0.8846, 0.8206], ["O", 0.0874, 0.1128, 0.7432], ["Ge", 0.3514, 0.5378, 0.7271], ["Ge", 0.8715, 0.8406, 0.7891], ["O", 0.6706, 0.8351, 0.9671], ["O", 0.1557, 0.238, 0.6939], ["O", 0.5285, 0.0184, 0.9646], ["O", 0.9462, 0.6052, 0.9193], ["O", 0.6366, 0.3328, 0.6057], ["Ge", 0.4928, 0.6547, 0.6167], ["Ge", 0.7881, 0.0389, 0.6793], ["Al", 0.3681, 0.9669, 0.7983], ["Ge", 0.4711, 0.3621, 0.944], ["O", 0.9213, 0.6722, 0.7857], ["Ge", 0.3294, 0.6676, 0.9301], ["O", 0.0032, 0.9301, 0.8512], ["O", 0.483, 0.1212, 0.8205], ["O", 0.9941, 0.9943, 0.9665], ["Al", 0.69, 0.1315, 0.9464], ["O", 0.459, 0.2358, 0.7203], ["O", 0.4954, 0.5046, 0.6029], ["Al", 0.066, 0.2533, 0.7235], ["O", 0.4963, 0.1558, 0.6506], ["O", 0.9594, 0.2332, 0.7579], ["O", 0.8321, 0.8139, 0.7521], ["Al", 0.5093, 0.4032, 0.7335], ["O", 0.9331, 0.0545, 0.6571], ["O", 0.1632, 0.3281, 0.9652], ["O", 0.0164, 0.5075, 0.6048], ["O", 0.4507, 0.7054, 0.7481], ["Al", 0.5235, 0.5248, 0.6698], ["Ge", 0.4882, 0.1147, 0.7387], ["Ge", 0.936, 0.6065, 0.8812], ["O", 0.6933, 0.6372, 0.6573], ["O", 0.5096, 0.9945, 0.6046], ["Ge", 0.6833, 0.9946, 0.8804], ["O", 0.1677, 0.4441, 0.7261], ["Ge", 0.0614, 0.6877, 0.7616], ["O", 0.1696, 0.8577, 0.6043], ["O", 0.1784, 0.2631, 0.7976], ["O", 0.3813, 0.0593, 0.7678], ["Ge", 0.8186, 0.7965, 0.8523], ["O", 0.6821, 0.3168, 0.9679], ["O", 0.4899, 0.7053, 0.916], ["O", 0.7009, 0.0798, 0.6539], ["O", 0.9688, 0.501, 0.9646], ["O", 0.1041, 0.7457, 0.8712], ["O", 0.9923, 0.8052, 0.6497], ["O", 0.3359, 0.3382, 0.9196], ["O", 0.8327, 0.1595, 0.9671], ["Ge", 0.9111, 0.3001, 0.8954], ["O", 0.4646, 0.972, 0.7166], ["Ge", 0.8066, 0.4546, 0.9435], ["O", 0.1886, 0.5029, 0.9186], ["Ge", 0.7853, 0.1387, 0.7447], ["O", 0.8568, 0.4948, 0.6511], ["O", 0.0082, 0.0151, 0.6061], ["Ge", 0.154, 0.904, 0.8518], ["O", 0.6742, 0.0005, 0.9179], ["O", 0.8677, 0.0096, 0.7946], ["O", 0.942, 0.4486, 0.8747], ["O", 0.1607, 0.8217, 0.9667], ["O", 0.8464, 0.6802, 0.9651], ["Al", 0.348, 0.4073, 0.7909], ["Ge", 0.1784, 0.3409, 0.9293], ["O", 0.9814, 0.932, 0.701], ["Ge", 0.3834, 0.7182, 0.7836], ["O", 0.6571, 0.8728, 0.6935], ["Ge", 0.5303, 0.0231, 0.6401], ["O", 0.9448, 0.5014, 0.7538], ["O", 0.3362, 0.1734, 0.6038], ["O", 0.5198, 0.9819, 0.8697], ["O", 0.6795, 0.2198, 0.7479], ["O", 0.2288, 0.7321, 0.7745], ["O", 0.6711, 0.9548, 0.7477], ["O", 0.8377, 0.1546, 0.604], ["O", 0.0212, 0.2349, 0.9093], ["O", 0.1482, 0.5951, 0.6611], ["Ge", 0.0414, 0.1232, 0.7804], ["O", 0.0624, 0.887, 0.9213], ["Ge", 0.0071, 0.9173, 0.7371], ["Ge", 0.7949, 0.4862, 0.7729], ["O", 0.2985, 0.0518, 0.8695], ["O", 0.8167, 0.1662, 0.8704], ["O", 0.7628, 0.7404, 0.8177], ["O", 0.4829, 0.3916, 0.808]]}, "definitions": "The barrier for holes is the channel's valence edge less the insulator's, and that for electrons is the insulator's conduction edge less the channel's. By our own rule, the glass's valence edge passes over one filled level for every 20 anions, which in oxides usually puts it 0.2 to 0.7 eV under the highest, and with nitrogen can put it further. Its conduction edge passes over up to as many empty levels that are spread over fewer than ten atoms.", "run_times": ["r²SCAN and HSE06 on the channel's crystal (8 atoms): 8 s on 16 vCPUs (Intel Xeon).", "melt, quench and vibrations of the glass with PET-MAD, 6 runs (116 atoms): 2,200 to 2,791 s each on 4 vCPUs (AMD EPYC).", "r²SCAN relaxation of the glass in the DFT code, 6 runs (116 atoms): 243 to 450 s each on 16 vCPUs (Intel Xeon).", "levels of the glass in the DFT code, once with HSE06 and twice with dielectric-dependent PBE0, 6 runs (116 atoms): 543 to 1,738 s each on 16 vCPUs (Intel Xeon).", "melt and quench of the insulator on the channel with PET-MAD, 10 runs (296 atoms): 843 to 3,537 s each on 16 vCPUs (AMD EPYC, Intel Xeon).", "r²SCAN relaxation of the stack in the DFT code, 10 runs (392 atoms): 202 to 500 s each on 16 vCPUs (Intel Xeon)."]}